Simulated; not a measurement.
{"formula": "Hf6IrSe2", "space_group": "P-62m", "property": "Mössbauer parameters", "of": {"nucleus": "193Ir"}, "method": {"name": "r²SCAN", "program": "dft", "known_error": "These runs use's own PAW data, which differ from the ground state's."}, "notes": ["Spin–orbit coupling is left out, which can move the gradients at and beside Hf and Ir. In our tests it moved some heavy elements' by next to nothing, and Bi's in Bi₂Se₃ by over half."], "values": {"sites": {"Ir": {"isomer_shift_mm_per_s": 2.64, "quadrupole_splitting_mm_per_s": 4.11, "Vzz_1e21_V_per_m2": 26.7, "asymmetry": 0, "Vzz_axis": "along c"}}}, "structure": {"cell": {"a": 7.516, "c": 3.559}, "sites": [["Hf", "3f", 0.4109, 0, 0], ["Hf", "3g", 0.7434, 0, 0.5], ["Ir", "1a", 0, 0, 0], ["Se", "2d", "1/3", "2/3", 0.5]], "relaxed_in": "r²SCAN", "starting_structure": "a guess, made by putting other elements into a known structure and scaling its cell"}, "ground_state": {"method": "r²SCAN", "program": "dft", "energy_above_hull_meV_per_atom": 140, "magnetic_order": "none"}, "notes_on_the_results": {"notes": ["The parameters are for atoms at rest. Velocities are for the γ ray of 73 keV. The splitting has the sign of eQVzz, for the ground level's tabulated quadrupole moment Q of +751 mb (Stone, IAEA, INDC(NDS)-0833, 2021).", "By Löwdin's projections in the DFT code, Ir's d orbitals hold 7.88 electrons, and dxy + dx²−y² − (dxz + dyz)/2 − dz² is +0.03, with z along the axis of Vzz. These counts move charge from anions to cations, so they compare only between sites with like neighbours, and to about 0.03 electron. A positive imbalance makes Vzz more positive, but uneven p orbitals, which aren't counted, often outweigh it.", "The isomer shift is against Ir metal, from the density at the nucleus by a straight line that is fitted to the measured shifts of 7 sites. So few sites make the known error itself unsure, and five of them are complex ions, which we calculated in salts of our own choice."]}, "run_times": {"this_property": ["r²SCAN single point with electric field gradients (9 atoms, 2,783 k-points): 5.7 min on 4 vCPUs (Intel Xeon).", "r²SCAN single point with electric field gradients on a coarser k-mesh as a check (9 atoms, 1,458 k-points): 1.9 min on 4 vCPUs (Intel Xeon).", "r²SCAN single point (9 atoms, 686 k-points): 92 s on 4 vCPUs (Intel Xeon).", "Together these used 37 vCPU-minutes."]}}